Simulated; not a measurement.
{"formula": "SiP", "space_group": "P-3m1", "property": "one free layer's structure and bands, and the energy to peel it off the crystal", "method": {"name": "r²SCAN+rVV10, with HSE06 for the gap that is marked so", "program": "dft", "known_error": "In our tests its exfoliation energies lay within the wide scatter of measurements for three crystals and 35% under the one measurement for a fourth, the gaps of 11 monolayers were on average a fifth narrower than tunnelling spectra give on a substrate (which itself narrows them), and the ionisation energies of three dichalcogenides were within 0.15 eV of the usual values on a substrate, so that with the narrow gaps their affinities came out 0.4 to 0.6 eV too large, while wide-gap BN's ionisation energy was 1.5 eV too small. Those tests were all without HSE06."}, "notes": ["Here k is in the reciprocal vectors of the layer's cell.", "The layer's values leave out spin–orbit coupling.", "The layer was relaxed with about 14 Å of vacuum between its images, keeping its symmetry, and wasn't tested for distortions or unstable vibrations. Its cell is converged to about 0.3% by its stress, with any steps made between relaxations in fixed cells.", "The space group and the ground state are the bulk crystal's, as are the sizes of the errors in the later notes, though their warnings about the method hold for the layer too."], "caution": "Some of these results are doubtful; see the notes after them.", "structure": {"free_layer": {"layer_group_in_its_standard_setting": "p-3m1", "cell": {"a": 3.524, "b": 3.524, "gamma": 120.0}, "columns": ["element", "x", "y", "height_Å"], "atoms": [["Si", 0.0, 0.0, -1.168], ["Si", 0.0, 0.0, 1.168], ["P", 0.3333, 0.6667, -2.158], ["P", 0.6667, 0.3333, 2.158]], "relaxed_in": "r²SCAN+rVV10"}, "bulk_crystal": {"cell": {"a": 3.53, "c": 7.687}, "sites": [["Si", "2c", 0, 0, 0.1518], ["P", "2d", "1/3", "2/3", 0.2801]], "relaxed_in": "r²SCAN+rVV10", "starting_structure": "a calculated one from the Alexandria database"}}, "values": {"exfoliation_energy_meV_per_Å2": 15.8, "exfoliation_energy_meV_per_atom": 43, "exfoliation_energy_from_a_better_stacking_meV_per_Å2": 17.6, "layer_band_gap_eV": 1.97, "layer_gap_is_direct": false, "layer_least_direct_gap_eV": 2.64, "layer_valence_top_at": "a point near k = (0.08, 0.06)", "layer_conduction_bottom_at": "M", "layer_band_gap_hse06_eV": 2.41, "layer_ionisation_energy_eV": 6.14, "layer_electron_affinity_eV": 4.17, "layer_magnetic_order": "none", "layer_thickness_between_outermost_nuclei_Å": 4.32, "layer_strain_when_freed_percent": -0.2, "layer_spacing_in_the_crystal_Å": 7.69, "shortest_contact_between_layers_Å": 3.95}, "ground_state": {"method": "r²SCAN+rVV10", "program": "dft", "energy_above_hull_meV_per_atom": 8, "magnetic_order": "none"}, "notes_on_the_results": {"notes": ["By an estimate from runs of rigid layers, the crystal would gain 1.8 meV/Å² by sliding its layers to another stacking.", "Where the edges lie is less sure than the gap, since other valleys may come close.", "In HSE06, by the DFT code, at the same positions and without spin–orbit coupling, the layer's gap is 2.41 eV, indirect by 0.71 eV. The crystal's gap in HSE06 is 1.11 eV.", "The shortest contact between the crystal's layers is P–P, which may be partly a chemical bond, unlike those in the van der Waals crystals of our tests.", "The remaining notes are on the crystal's structure and ground state.", "The crystal lies 8 meV per atom above another structure of this formula, a measured one (COD 7229436) in space group Cmc2_1.", "At its size, the gap in r²SCAN+rVV10 is typically 20 to 40% too narrow, by our tests, and can be under half the real one."]}, "run_times": {"this_property": ["r²SCAN+rVV10 single point, 7 runs (4 atoms): from 5 s to 10 s (both of those: 405 k-points) on 4 vCPUs (Intel Xeon), summing to 48 s.", "r²SCAN+rVV10 relaxation in a fixed cell, 3 runs (4 atoms, 81 k-points, cell with vacuum): from 7 s (4 steps) to 9 s (3 steps) on 4 vCPUs (Intel Xeon), summing to 24 s.", "r²SCAN+rVV10 single point with band energies, 2 runs (4 atoms, 49 k-points, cell with vacuum): 7 s (bands at 19 k-points) and 9 s (bands at 40 k-points) on 4 vCPUs (Intel Xeon).", "HSE06 single point with band energies, 2 runs (4 atoms): 6 s (98 k-points, bands at 3 k-points, cell with vacuum) and 9 s (243 k-points, bands at 4 k-points) on 16 vCPUs (AMD EPYC).", "Together these used 9.9 vCPU-minutes."]}}